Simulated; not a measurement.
{"formula": "Co3Mn5O16", "space_group": "Cm", "property": "orbital make-up of the electronic states", "method": {"name": "r²SCAN+U (U = 2.3 eV on Co and 1.7 eV on Mn), with Löwdin's projections of the states", "program": "our DFT code", "known_error": "In our tests on eleven compounds of Cr to Ni, VASP's U, which acts on other orbitals than our DFT code's, gave the d states 1 to 9 points more of the valence edge, in one made the lowest empty state another band's, and moved the d states' centre up by up to 0.4 eV and the anion's p down by up to 0.6 in the five where those were compared, while another choice of orbitals often changes a share by 10 to 60% of itself."}, "notes": ["Our DFT code projects the states on free atoms' orbitals, made orthogonal by Löwdin's method, and our own script averages over energy, so counts and shares are approximate.", "A shell's centre is the mean energy of the middle 80% of its filled states, over all its element's atoms, and its marks are the means around their 10% and 90% points. Its count includes its share of the bonds, so a formally empty shell has one too.", "What a shell has below the lowest energy that is counted, as in the 2s bands of N, O and F, is left out, so its count can be short.", "Energies are from the valence-band top, and states are counted down to −12 eV. A shell may have gaps between its marks, so its centre is a mean and needn't be a level. Weight in a distant band can pull a mark far out, and the centre too.", "The U lowers the filled states of the shell that it acts on and raises the empty ones, so these figures depend on its size.", "The shares of the highest filled and the lowest empty state are means over any states that are degenerate with them. Those within 0.3 eV can differ, since a flatter band nearby can outweigh that state.", "The rest of the states lies in shells that aren't named, such as most elements' outer s, or in no orbital, as between the atoms. Most metals' empty p shells aren't projected on, so their neighbours' counts and shares take in part of that weight.", "The remaining notes are on the crystal's structure and ground state.", "In our tests on oxides, the gap in r²SCAN with a U missed measured ones by 0.5 eV on average, and was about as often too wide as too narrow.", "r²SCAN+U can choose the wrong magnetic order, or give one to a crystal that really has none."], "caution": "The crystal's structure or ground state is in some doubt; see the notes after the results.", "values": {"filled_shells": {"Co 3d": {"electrons_per_atom": 6.9, "centre_eV": -3.44, "lower_mark_eV": -5.9, "upper_mark_eV": -0.9}, "Mn 3d": {"electrons_per_atom": 4.8, "centre_eV": -3.92, "lower_mark_eV": -6.1, "upper_mark_eV": -1.3}, "O 2p": {"electrons_per_atom": 4.8, "centre_eV": -3.05, "lower_mark_eV": -5.8, "upper_mark_eV": -0.6}}, "shares_within_0.3_eV_of_the_valence_band_top_percent": {"O 2p": 76, "Co 3d": 13, "Mn 3d": 9, "the rest": 2}, "shares_within_0.3_eV_of_the_conduction_band_bottom_percent": {"Co 3d": 72, "O 2p": 22, "Mn 3d": 5, "the rest": 1}, "shares_of_the_highest_filled_state_percent": {"O 2p": 61, "Co 3d": 32, "Mn 3d": 6, "the rest": 2}, "shares_of_the_lowest_empty_state_percent": {"Co 3d": 68, "O 2p": 23, "Mn 3d": 8, "the rest": 2}, "other_spins_edge_below_the_valence_band_top_eV": 0.17, "other_spins_edge_above_the_conduction_band_bottom_eV": 0.05, "top_and_bottom_have_opposite_spins": false}, "structure": {"cell": {"a": 9.689, "b": 5.611, "c": 8.643, "beta": 90.84}, "sites": [["Co", "2a", 0, 0, 0], ["Co", "4b", 0.0829, 0.2509, 0.4989], ["Mn", "2a", 0.3337, 0, 0.4943], ["Mn", "2a", 0.5001, 0, 0.224], ["Mn", "2a", 0.8333, 0, 0.7216], ["Mn", "4b", 0.2505, 0.2509, 0.9951], ["O", "2a", 0.0016, 0, 0.6021], ["O", "2a", 0.1652, 0, 0.3876], ["O", "2a", 0.1658, 0, 0.8871], ["O", "2a", 0.334, 0, 0.1081], ["O", "2a", 0.4996, 0, 0.6076], ["O", "2a", 0.6467, 0, 0.3727], ["O", "2a", 0.6858, 0, 0.8638], ["O", "2a", 0.8329, 0, 0.1076], ["O", "4b", 0.0827, 0.2486, 0.1058], ["O", "4b", 0.2488, 0.2503, 0.6059], ["O", "4b", 0.409, 0.2814, 0.8679], ["O", "4b", 0.428, 0.2224, 0.3668]], "relaxed_in": "r²SCAN+U (U = 2.3 eV on Co and 1.7 eV on Mn)", "starting_structure": "a calculated one from the Materials Project"}, "ground_state": {"method": "r²SCAN+U", "program": "our DFT code", "energy_above_hull_meV_per_atom": 99, "magnetic_order": "ferrimagnetic"}, "notes_on_the_results": {"notes": ["The remaining notes are on the crystal's structure and ground state.", "The electrons with a U may settle in several states, and this is the lowest that a search found in this cell."]}, "run_times": {"this_property": ["Our DFT code, r²SCAN+U single point with density of states (24 atoms, 75 k-points, 1,008-point k-mesh for the density of states, spin-polarised): 4.2 min on 16 vCPUs (AMD EPYC)."]}}